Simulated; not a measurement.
{"formula": "Li2AgUCl8", "space_group": "P-1", "property": "electric field gradients and quadrupole couplings", "method": {"name": "r²SCAN+U (U = 1 eV on uranium)", "program": "dft", "known_error": "In our tests on 74 crystals, none a known magnet or with a U, 83 quadrupole couplings lay typically 10% from the measured ones, but small ones can be far off, and in four salts with nearly degenerate d orbitals Fe's Mössbauer splittings were mostly 1.6 to 3 times too large."}, "notes": ["The gradients are for atoms at rest. Vzz is the tensor's principal value of largest size. A coupling is the size of eQVzz/h, for the isotope's tabulated quadrupole moment Q (Stone, IAEA, INDC(NDS)-0833, 2021). A site's number counts its element's sites in the structure's order.", "Spin–orbit coupling is left out, which can move the gradients at and beside U. In our tests it moved some heavy elements' by next to nothing, and Bi's in Bi₂Se₃ by over half.", "The gradients are those of the magnetic state, whose order, uneven filling of the orbitals or slight distortion can give a site a gradient or an asymmetry that the structure's symmetry forbids. Where it makes a site's atoms differ, the largest is given. An NQR line leaves out the hyperfine field of that order, which would split it.", "The remaining notes are on the crystal's structure and ground state.", "The ground state's moments on uranium are the spins alone, without the orbital moments that spin–orbit coupling brings. The real moments on uranium, and their order, may be quite different, or they may vanish.", "In our tests on UO₂, CeO₂ and CeF₃, the gap in r²SCAN+U was about 1 to 3 eV too narrow (against the measured gaps in Chen and Kaltsoyannis, J. Phys. Chem. C 126, 11426, 2022; Lukens et al., Chemical Science, 2023; and Itoh et al., Journal of Luminescence, 2009).", "With spin–orbit coupling a gap in r²SCAN+U is usually too narrow, so it needn't be nearer the real one than the gap without.", "r²SCAN+U can choose the wrong magnetic order, or give one to a crystal that really has none."], "caution": "The crystal's structure or ground state is in some doubt; see the notes after the results.", "structure": {"cell": {"a": 6.388, "b": 6.735, "c": 8.694, "alpha": 70.02, "beta": 86.6, "gamma": 71.88}, "sites": [["Li", "2i", 0.4396, 0.3639, 0.1661], ["Ag", "1a", 0, 0, 0], ["U", "1b", 0, 0, 0.5], ["Cl", "2i", 0.0868, 0.223, 0.6515], ["Cl", "2i", 0.1043, 0.248, 0.2272], ["Cl", "2i", 0.3762, 0.7458, 0.045], ["Cl", "2i", 0.3957, 0.7432, 0.5584]], "relaxed_in": "r²SCAN+U (U = 1 eV on uranium)", "starting_structure": "a calculated one from the Alexandria database"}, "values": {"sites": {"Li": {"Vzz_1e21_V_per_m2": 0.097, "asymmetry": 0.58, "isotope": "7Li", "quadrupole_coupling_size_MHz": 0.094, "highest_NQR_line_MHz": 0.049}, "Ag": {"Vzz_1e21_V_per_m2": -14.5, "asymmetry": 0.35}, "U": {"Vzz_1e21_V_per_m2": null}, "Cl1": {"Vzz_1e21_V_per_m2": 4.95, "asymmetry": 0.61, "Vzz_axis": "towards a neighbouring U", "isotope": "35Cl", "quadrupole_coupling_size_MHz": 9.78, "highest_NQR_line_MHz": 5.18}, "Cl2": {"Vzz_1e21_V_per_m2": 5.83, "asymmetry": 0.38, "Vzz_axis": "towards a neighbouring U", "isotope": "35Cl", "quadrupole_coupling_size_MHz": 11.5, "highest_NQR_line_MHz": 5.89}, "Cl3": {"Vzz_1e21_V_per_m2": 8.72, "asymmetry": 0.22, "Vzz_axis": "towards a neighbouring Ag", "isotope": "35Cl", "quadrupole_coupling_size_MHz": 17.2, "highest_NQR_line_MHz": 8.69}, "Cl4": {"Vzz_1e21_V_per_m2": 5.68, "asymmetry": 0.44, "Vzz_axis": "towards a neighbouring U", "isotope": "35Cl", "quadrupole_coupling_size_MHz": 11.2, "highest_NQR_line_MHz": 5.79}}}, "ground_state": {"method": "r²SCAN+U", "program": "dft", "energy_above_hull_meV_per_atom": 45, "magnetic_order": "ferromagnetic", "kind_of_order_is_decided_in_this_method": false}, "notes_on_the_results": {"notes": ["In 10²¹ V/m², Vzz comes out as −9.49 (asymmetry 0.76) at U. That isn't given as a value, since the f shell may be partly filled, and this calculation can't be relied on for which of its orbitals are filled.", "By Löwdin's projections, Cl2's p orbital along the axis of Vzz holds 1.71 electrons, and the two across it 1.84 each on average; Cl3's p orbital along the axis of Vzz holds 1.82 electrons, and the two across it 1.95 each on average; Cl4's p orbital along the axis of Vzz holds 1.69 electrons, and the two across it 1.82 each on average. These counts move charge from anions to cations, so they compare only between sites with like neighbours, and to about 0.03 electron. In our tests an imbalance of under 0.2 electron followed the gradient poorly.", "The remaining notes are on the crystal's structure and ground state.", "The magnetic order is undecided, since the lowest states are too close to rank with confidence.", "The electrons with a U may settle in several states, and this is the lowest that a search found in this cell."]}, "run_times": {"this_property": ["r²SCAN+U single point with electric field gradients (12 atoms, 144 k-points, spin-polarised): 25 s on 16 vCPUs (AMD EPYC).", "r²SCAN+U single point (12 atoms, 144 k-points, spin-polarised): 66 s on 16 vCPUs (Intel Xeon).", "Together these used 24 vCPU-minutes."]}}